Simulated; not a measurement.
{"formula": "C12H14Cl2O4", "space_group": "C2/c", "property": "orbital make-up of the electronic states", "method": {"name": "r²SCAN+rVV10, with Löwdin's projections of the states", "program": "our DFT code", "known_error": "In our tests on 61 crystals, our DFT code and VASP agreed within 0.05 eV on a centre and 1 point on a share nine times in ten, but another choice of orbitals often changes a share by 10 to 60% of itself, and typically moves a centre by 0.1 eV, or by 0.3 for an early metal's d and 0.7 for a metal's p."}, "notes": ["Our DFT code projects the states on free atoms' orbitals, made orthogonal by Löwdin's method, and our own script averages over energy, so counts and shares are approximate.", "A shell's centre is the mean energy of the middle 80% of its filled states, over all its element's atoms, and its marks are the means around their 10% and 90% points. Its count includes its share of the bonds, so a formally empty shell has one too.", "What a shell has below the lowest energy that is counted, as in the 2s bands of N, O and F, is left out, so its count can be short.", "Energies are from the valence-band top, and states are counted down to −12 eV. A shell may have gaps between its marks, so its centre is a mean and needn't be a level. Weight in a distant band can pull a mark far out, and the centre too.", "The shares of the highest filled and the lowest empty state are means over any states that are degenerate with them. Those within 0.3 eV can differ, since a flatter band nearby can outweigh that state.", "The rest of the states lies in shells that aren't named, such as most elements' outer s, or in no orbital, as between the atoms."], "caution": "The crystal's structure or ground state is in some doubt; see the notes after the results.", "values": {"filled_shells": {"C 2p": {"electrons_per_atom": 2.6, "centre_eV": -4.91, "lower_mark_eV": -9.0, "upper_mark_eV": -1.8}, "H 1s": {"electrons_per_atom": 0.7, "centre_eV": -4.57, "lower_mark_eV": -9.6, "upper_mark_eV": -2.4}, "O 2p": {"electrons_per_atom": 4.4, "centre_eV": -3.95, "lower_mark_eV": -8.2, "upper_mark_eV": -0.7}, "Cl 3p": {"electrons_per_atom": 5.0, "centre_eV": -3.12, "lower_mark_eV": -6.3, "upper_mark_eV": -1.2}}, "shares_within_0.3_eV_of_the_valence_band_top_percent": {"C 2p": 50, "Cl 3p": 23, "O 2p": 23, "H 1s": 1, "the rest": 2}, "shares_within_0.3_eV_of_the_conduction_band_bottom_percent": {"C 2p": 54, "O 2p": 40, "Cl 3p": 2, "the rest": 3}, "shares_of_the_highest_filled_state_percent": {"C 2p": 48, "O 2p": 24, "Cl 3p": 24, "H 1s": 1, "the rest": 2}, "shares_of_the_lowest_empty_state_percent": {"C 2p": 55, "O 2p": 41, "Cl 3p": 2, "the rest": 2}}, "structure": {"cell": {"a": 9.629, "b": 14.853, "c": 9.802, "beta": 112.91}, "sites": [["C", "8f", 0.0036, 0.0953, 0.4741], ["C", "8f", 0.0877, 0.0591, 0.9494], ["C", "8f", 0.0983, 0.0305, 0.4288], ["C", "8f", 0.1228, 0.3771, 0.4214], ["C", "8f", 0.1236, 0.3574, 0.6759], ["C", "8f", 0.2167, 0.3613, 0.5834], ["H", "8f", 0.0423, 0.3222, 0.3802], ["H", "8f", 0.0602, 0.4402, 0.407], ["H", "8f", 0.0445, 0.3014, 0.6379], ["H", "8f", 0.0593, 0.4196, 0.6635], ["H", "8f", 0.191, 0.3799, 0.3548], ["H", "8f", 0.1939, 0.3472, 0.7926], ["H", "8f", 0.2126, 0.1982, 0.3993], ["O", "8f", 0, 0.1747, 0.4415], ["O", "8f", 0.1816, 0.0603, 0.3581], ["Cl", "8f", 0.1898, 0.1354, 0.8949]], "relaxed_in": "r²SCAN+rVV10", "starting_structure": "a measured one from the Crystallography Open Database"}, "ground_state": {"method": "r²SCAN+rVV10", "program": "our DFT code", "energy_above_hull_meV_per_atom": 267, "magnetic_order": "none"}, "notes_on_the_results": {"notes": ["The remaining notes are on the crystal's structure and ground state.", "Its volume ends 8% smaller and its cell's a ends 6% shorter than in the measured structure from which it began. The calculation leaves out thermal and zero-point expansion.", "In our tests on crystals of molecules, so narrow a gap in r²SCAN+rVV10 was typically 25 to 40% narrower than HSE06's, which may itself be too narrow."]}, "run_times": {"this_property": ["Our DFT code, r²SCAN+rVV10 single point with density of states (64 atoms, 48 k-points, 384-point k-mesh for the density of states): 99 s on 16 vCPUs (AMD EPYC)."]}}